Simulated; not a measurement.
{"title": "The residual resistivity of Co2Si (space group Pnma) with a long-range order of 0.91", "composition, at.%": {"Co": 66.7, "Si": 33.3}, "the perfect crystal": "Co2Si (space group Pnma), Pnma (62)", "series": ["The residual resistivity of Co2Si (space group Pnma) as it loses its order", "The residual resistivity of silicides with a long-range order of about 0.9"], "method": "The Kubo–Greenwood formula, summed by our own script on the levels and velocities of plane-wave PAW DFT in VASP 6.6.1, in PBEsol, r²SCAN and LDA, all on structures that PBEsol relaxed at 400 eV on 2×2×2 k-points. Each method has one self-consistent run on each cell, on 8 other inequivalent k-points, at 400 eV, with a Gaussian smearing of 0.1 eV and the PBE PAW datasets Si and Co. The moments are collinear and began parallel, but were free to turn over, and no other magnetic order was tried. Each spin's resistivity is fitted alone, and the two are combined in parallel, as if no spin flipped. PBEsol comes first, since r²SCAN tends to overestimate metals' moments. Since weak moments are easily lost, each run's charge first settled without spin, and moments of 0.8 μB on each Co then had 20 steps of plain mixing, before Pulay's. The last relaxations began in the same way. A periodic cell conducts perfectly by itself, so each one's conductivity, as a mean over directions, was summed with an added scattering rate η of 0.1 to 0.5 eV (a Lorentzian's half width), and fitted to 1/(ρ + aη) + cη. The result is the cells' mean ρ, and the extrapolation is our own. The atoms are at rest, so it leaves out phonons, as well as grain boundaries, surfaces, spin–orbit coupling and localisation beyond the cell.", "structures found by": "Three supercells of different shapes each had 128 Co and 64 Si sites. In each, 4 random atoms of each element swapped places. The long-range order is 1 less the shares of each element's sites that hold the other, so that 0 is random. Each cell was shaken and relaxed on the learned potential PET-MAD, and PBEsol then relaxed its atoms and its cell. PBEsol relaxed it again with spin, both from there and from the unrelaxed sites, and the lower end was kept. The disorder is frozen in, and wasn't annealed. We didn't calculate whether the crystal would hold so much, or would hold it in this form, so a real film may instead have other defects, clusters or a second phase.", "our tests": "We compared about 680 of our results with about 3 defects for each 100 sites, in PBEsol, with the dilute limit by another method and program, which they needn't match exactly. In hosts with ample carriers, about 530 defects with no spin gave a median of 0.99 times that limit, with four fifths between 0.78 and 1.22 times, and all between 0.3 and 2.5. Another 70 weak scatterers, whose limit is under 5 µΩ·cm, gave 0.8 to 2.3 times, and 34 that were run with spin 0.2 to 1.9. In semimetals and other hosts with few carriers, 46 gave 0.1 to 3.3 times. That leaves out the cases that we call unresolved and ten whose guests lay in another place, and no larger amount was compared. The functionals share these errors, so their spread is no bound on them.", "lab check": "This method narrowly passed its lab check on crystals. r²SCAN (or PBEsol, for three with moments) was off by a factor of 1.32 on average, where our limit for passing is 1.35, against the measured residual resistivities of 21 crystals with 2 to 26% of vacancies or solutes. It gave 0.6 to 1.3 times the measured value, but 3.5 times for one nitride whose perfect crystal is unstable. It put in the right order all ten pairs that differ only in amount, and whose measured values differ by over 20%. None had interstitials or exchanged atoms, and none was of NiAl, TiN, Ru, Mo, Rh or Ir.", "doubts": ["Its moments began parallel, and its electrons' spins never flip. Unaligned moments or spin–orbit coupling could raise the value. r²SCAN tends to overestimate metals' moments.", "Some of these results are doubtful; see the notes after them."], "results": {"PBEsol": {"the same for each spin alone, along the starting moments and against them, as a mean over the cells with spin, µΩ·cm": [190, 410], "the same for the perfect crystal, which should give zero, µΩ·cm": 43.2, "states at the Fermi level, per eV and atom": 0.78, "the perfect crystal's states there": 0.84, "energy over the perfect crystal, eV per atom": 0.055, "mean and largest size of an atom's moment, μB": [0.27, 1.75], "each cell's net moment and the sum of its atoms' moments' sizes, μB": [[51.3, 53.4], [48.7, 50.6], [51.7, 53.7]]}, "LDA": {"the same for each spin alone, along the starting moments and against them, as a mean over the cells with spin, µΩ·cm": [210, 380], "the same for the perfect crystal, which should give zero, µΩ·cm": 52.5, "states at the Fermi level, per eV and atom": 0.87, "the perfect crystal's states there": 0.99, "energy over the perfect crystal, eV per atom": 0.061, "mean and largest size of an atom's moment, μB": [0.21, 1.63], "each cell's net moment and the sum of its atoms' moments' sizes, μB": [[39.8, 41.2], [37.4, 38.7], [40.4, 41.8]]}}, "the methods' range, as % of their mean": 24, "the relaxed cells, in PBEsol": {"density, g/cm³": 7.83, "the perfect crystal's density, g/cm³": 7.9, "swelling over the perfect crystal with as many sites, % by volume (unsure by 0.5 points or more)": 0.9, "the largest principal strain of any cell against the perfect crystal, at equal volumes, % (unsure by up to 2 points)": 0.9, "rms move of the atoms from their sites, Å": 0.08, "shortest and typical distance from an atom of the first element to the nearest of the second, Å": {"Si–Si": [2.37, 2.98], "Si–Co": [2.19, 2.26], "Co–Co": [2.27, 2.44]}}, "the first cell": {"vectors, Å": [[-9.578, -3.66, -6.937], [-9.68, 3.675, 7.07], [0.04, 11.017, -7.011]], "atoms, Å": [["Si", -11.06, 11.94, -2.68], ["Si", -13.0, 2.77, 2.87], ["Si", -3.81, 8.28, -7.72], ["Si", -10.59, 2.77, 0.83], ["Si", -3.3, 2.73, -4.2], ["Si", -3.83, 0.93, -0.72], ["Si", -10.57, 6.42, 0.82], ["Si", -11.13, 8.36, -2.58], ["Si", -12.99, 10.08, -4.16], ["Si", -13.49, 8.27, -0.66], ["Si", -10.53, 10.1, -6.18], ["Si", -6.28, 0.93, -2.73], ["Si", -8.14, 2.68, -4.29], ["Si", -8.68, 0.95, -0.7], ["Si", -5.72, 2.76, -6.22], ["Si", -6.29, 11.91, -2.74], ["Si", -8.19, 2.75, 2.83], ["Si", -8.68, 11.94, -0.67], ["Si", -5.76, 2.77, 0.78], ["Si", -8.79, 4.55, -2.92], ["Si", -6.07, 4.59, -2.69], ["Si", -7.88, 6.49, -4.27], ["Si", -8.69, 4.6, -0.49], ["Si", -5.71, 6.44, -6.23], ["Si", -15.91, 0.94, -2.66], ["Si", -18.32, 0.91, -0.6], ["Si", -5.8, 6.44, 0.82], ["Si", -6.27, 8.26, -2.74], ["Si", -8.71, 8.21, -0.75], ["Si", -5.75, 10.13, -6.24], ["Si", -15.26, 6.44, -3.8], ["Si", -16.01, 4.49, -2.57], ["Si", -17.96, 6.45, -4.16], ["Si", -8.62, 0.93, -7.69], ["Si", -15.36, 6.42, -6.33], ["Si", -15.92, 8.38, -2.54], ["Si", -8.09, 6.41, -11.21], ["Si", -8.63, 4.62, -7.7], ["Si", -15.35, 10.08, -6.16], ["Si", -11.01, 8.3, -9.72], ["Si", -13.02, -0.95, -4.1], ["Si", -13.43, 8.27, -7.66], ["Si", -10.43, -0.96, -6.26], ["Si", -1.45, 4.61, -2.74], ["Si", -3.32, 6.45, -4.24], ["Si", -3.84, 4.61, -0.72], ["Si", -10.61, 10.09, 0.82], ["Si", -11.74, 0.96, -5.14], ["Si", -11.01, 0.95, -2.53], ["Si", -13.04, 2.87, -4.1], ["Si", -13.5, 0.91, -0.63], ["Si", -10.39, 2.88, -6.21], ["Si", -11.02, 4.62, -9.69], ["Si", -3.35, 10.1, -4.23], ["Si", -13.41, 4.59, -7.66], ["Si", -0.92, 10.09, -6.26], ["Si", -10.35, 6.5, -3.93], ["Si", -11.31, 4.54, -2.61], ["Si", -12.92, 6.45, -4.2], ["Si", -13.51, 4.61, -0.65], ["Si", -10.48, 6.46, -6.38], ["Si", -6.22, 8.3, -9.77], ["Si", -8.62, 8.29, -7.7], ["Si", -15.42, 2.75, 0.86], ["Co", -12.89, 2.76, 0.55], ["Co", -11.2, 11.93, -0.38], ["Co", -10.48, 2.74, 3.13], ["Co", -13.62, 11.94, -2.97], ["Co", -14.27, 0.91, 1.63], ["Co", -9.84, 13.79, -1.5], ["Co", -11.83, 11.93, -4.93], ["Co", -12.28, 2.73, 5.15], ["Co", -12.87, 6.44, 0.56], ["Co", -1.57, 0.9, -0.43], ["Co", -10.47, 6.45, 3.13], ["Co", -3.97, 0.92, -3.01], ["Co", -14.26, 4.6, 1.63], ["Co", -0.21, 2.72, -1.57], ["Co", -11.86, 4.58, 2.04], ["Co", -2.59, 2.79, -1.91], ["Co", -11.15, 4.59, 4.33], ["Co", -12.82, 10.1, -6.46], ["Co", -11.18, 8.23, -0.35], ["Co", -10.43, 10.09, -3.87], ["Co", -13.63, 8.24, -2.98], ["Co", -14.22, 8.19, -5.39], ["Co", -9.82, 10.09, -1.46], ["Co", -11.76, 8.21, -4.9], ["Co", -12.24, 10.15, -1.88], ["Co", -8.03, 2.8, -6.53], ["Co", -6.39, 0.94, -0.43], ["Co", -5.59, 2.74, -3.91], ["Co", -8.79, 0.97, -2.99], ["Co", -9.41, 0.92, -5.41], ["Co", -5.0, 2.77, -1.48], ["Co", -6.97, 0.92, -5.03], ["Co", -7.43, 2.87, -2.01], ["Co", -8.06, 2.73, 0.52], ["Co", -15.98, 8.29, -7.36], ["Co", -5.69, 2.76, 3.1], ["Co", -8.79, 11.93, -2.98], ["Co", -9.43, 0.89, 1.64], ["Co", -14.59, 10.1, -8.44], ["Co", -6.99, 11.96, -5.03], ["Co", -7.45, 2.75, 5.08], ["Co", -8.01, 6.44, -6.53], ["Co", -6.38, 4.6, -0.4], ["Co", -5.58, 6.43, -3.91], ["Co", -9.34, 4.76, -5.18], ["Co", -5.0, 6.43, -1.48], ["Co", -6.95, 4.54, -4.96], ["Co", -7.43, 6.32, -1.99], ["Co", -8.07, 6.46, 0.49], ["Co", -16.02, 0.91, -0.34], ["Co", -15.27, 2.77, -3.85], ["Co", -8.84, 4.59, 4.02], ["Co", -9.43, 4.63, 1.69], ["Co", -14.65, 2.76, -1.41], ["Co", -7.02, 4.57, 1.99], ["Co", -17.08, 2.71, -1.8], ["Co", -8.16, 6.45, 2.79], ["Co", -8.03, 10.13, -6.53], ["Co", -6.41, 8.22, -0.44], ["Co", -5.63, 10.1, -3.94], ["Co", -8.84, 8.16, -3.05], ["Co", -9.38, 8.28, -5.43], ["Co", -4.99, 10.09, -1.55], ["Co", -6.95, 8.31, -5.07], ["Co", -7.43, 10.07, -1.92], ["Co", -8.14, 10.09, -4.2], ["Co", -8.07, 10.07, 0.48], ["Co", -16.03, 4.61, -0.32], ["Co", -18.44, 4.62, -2.91], ["Co", -9.42, 8.24, 1.61], ["Co", -14.69, 6.46, -1.46], ["Co", -16.56, 4.77, -4.85], ["Co", -17.04, 6.45, -1.9], ["Co", -17.65, 10.11, -6.43], ["Co", -6.35, 4.6, -7.38], ["Co", -15.27, 10.08, -3.86], ["Co", -8.73, 4.62, -9.99], ["Co", -9.45, 11.93, 1.59], ["Co", -4.95, 6.44, -8.5], ["Co", -16.59, 8.14, -4.84], ["Co", -7.36, 6.5, -8.92], ["Co", -3.17, 2.76, 0.52], ["Co", -11.16, 8.31, -7.41], ["Co", -10.56, -0.78, -3.92], ["Co", -13.58, 8.25, -9.96], ["Co", -4.63, 0.94, 1.55], ["Co", -9.78, 10.12, -8.5], ["Co", -11.77, 8.27, -11.96], ["Co", -12.23, -0.89, -1.9], ["Co", -3.21, 6.43, -6.54], ["Co", -11.12, 0.96, -7.35], ["Co", -0.89, 6.44, -3.94], ["Co", -3.88, 4.6, -3.04], ["Co", -4.57, 4.59, -5.44], ["Co", -9.75, 2.77, -8.48], ["Co", -2.18, 4.59, -5.03], ["Co", -2.59, 6.44, -1.93], ["Co", -12.72, 2.78, -6.4], ["Co", -11.21, 0.92, -0.3], ["Co", -10.53, 2.74, -3.88], ["Co", -13.65, 0.94, -2.94], ["Co", -14.11, 0.94, -5.34], ["Co", -9.81, 2.84, -1.45], ["Co", -12.27, 2.71, -1.86], ["Co", -3.21, 10.12, -6.53], ["Co", -11.15, 4.6, -7.38], ["Co", -10.38, 6.44, -10.91], ["Co", -3.97, 8.26, -3.03], ["Co", -4.58, 8.28, -5.46], ["Co", -9.75, 6.45, -8.53], ["Co", -2.19, 8.28, -5.04], ["Co", -12.16, 6.46, -8.91], ["Co", -12.79, 6.43, -6.5], ["Co", -11.23, 4.6, -0.34], ["Co", -13.7, 4.71, -2.97], ["Co", -14.2, 4.64, -5.42], ["Co", -9.87, 6.27, -1.65], ["Co", -11.77, 4.68, -4.88], ["Co", -12.28, 6.47, -1.88], ["Co", -8.03, -0.92, -6.5], ["Co", -6.33, 8.27, -7.44], ["Co", -5.62, -0.9, -3.92], ["Co", -8.74, 8.26, -10.01], ["Co", -9.38, -2.73, -5.35], ["Co", -4.96, 10.11, -8.51], ["Co", -16.64, 11.92, -4.95], ["Co", -7.42, -0.9, -1.91], ["Co", -8.15, -0.9, -4.19]]}, "notes_on_the_results": {"doubts": ["In PBEsol, r²SCAN and LDA the value may be too high, since it would fall by over 15% if each spin's were taken less the perfect crystal's, which should be zero.", "The perfect crystal should give zero, but gives 43 µΩ·cm in PBEsol, 22 µΩ·cm in r²SCAN and 52 µΩ·cm in LDA, as the fit can take low transitions between a crystal's own bands for scattering. So the method may not resolve this value, which could be much too high.", "The perfect crystal has few or slow carriers, which so few k-points sample poorly, so with few or weak defects the value may be off severalfold.", "Any ferromagnetism of this crystal is weak, depends on the functional, and may not be the real crystal's."]}, "run_times": ["relaxations with the learned potential PET-MAD, and not DFT, 4 runs (192 atoms): 24 to 26 s each on 4 vCPUs (Intel Xeon).", "PBEsol test for moments, in VASP, 4 runs (192 atoms): 2,122 to 3,214 s each on 32 vCPUs (AMD EPYC).", "PBEsol relaxation, in VASP, 14 runs (192 atoms): 1,481 to 15,703 s each on 32 vCPUs (AMD EPYC, Intel Xeon).", "r²SCAN single point with optical matrix elements, in VASP, 6 runs (192 atoms): 5,843 to 14,425 s each on 32 vCPUs (AMD EPYC, Intel Xeon).", "PBEsol single point with optical matrix elements, in VASP, 6 runs (192 atoms): 4,917 to 11,537 s each on 32 vCPUs (AMD EPYC, Intel Xeon).", "LDA single point with optical matrix elements, in VASP, 6 runs (192 atoms): 4,820 to 8,554 s each on 32 vCPUs (AMD EPYC, Intel Xeon)."]}